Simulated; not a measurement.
{"material": "Ta(110) on Ta-ended TaN(10−12) (tungsten carbide structure)", "family": "metal films on ceramics with which they would react", "design": {"metal": "Ta(110)", "substrate": "theta-TaN(10-12):Ta"}, "interface": "Ta(110) on Ta-ended TaN(10−12) (tungsten carbide structure)", "metal_structure": "bcc", "model": "A clean film on a clean face, at 0 K. It is strained to a common cell with at least six of its atoms to a layer, and never to a smaller one or a multiple of that, even where the two lattices match, so it usually meets the face at many different sites. The work of adhesion is the work to part them, or twice the metal's surface energy if that is less. The contact angle follows from it by the Young–Dupré equation.", "method": "r²SCAN+rVV10 with PAW at 450 eV, in the DFT code. The learned potential PET-MAD searched for the face's reconstruction and the film's placing, and DFT relaxed the lowest that it found, with the ceramic's lower half held and the film's outer layers rigid. There is no dipole correction. Each material's crystal and surface energy, and an insulator's band edges, were calculated once beforehand, and aren't among this design's timed runs.", "check_against_measurements": {"summary": "This method failed its check. On 45 pairs that would react, changes in the work of adhesion were 1.3 J/m² from those of liquid drops, mostly read at second hand, where 0.45 was allowed and predicting none gives 0.94. Under half of the large changes had the right sign. The drops' works were divided by 0.78, for temperature. A real drop lies on the products of its reaction, while this film lies on the unreacted crystal. The angle was not scored, and the height and any barrier are unchecked.", "properties": {}}, "warnings": ["This face's ending names its highest atoms, or an ionic crystal's highest cation, which needn't make up its whole outer plane."], "work_of_adhesion_J_per_m2": 4.08, "work_to_part_J_per_m2": 4.08, "work_to_part_before_sides_relax_J_per_m2": 4.9, "work_to_part_by_PET_MAD_J_per_m2": 3.94, "given_back_as_sides_relax_J_per_m2": {"film": 0.46, "ceramic": 0.36}, "contact_angle_degrees": 65, "metal_surface_energy_J_per_m2": 2.86, "ceramic_surface_energy_mean_of_both_faces_J_per_m2": 3.75, "first_layer_above_highest_ceramic_atom_angstrom": 2.14, "first_layer_to_nearest_ceramic_atom": {"Ta–N": {"least_angstrom": 2.83, "mean_angstrom": 3.61, "film_atoms": 9, "film_atoms_near_the_least": 1, "near_means_within_angstrom": 0.35}, "Ta–Ta": {"least_angstrom": 2.61, "mean_angstrom": 2.85, "film_atoms": 9, "film_atoms_near_the_least": 6, "near_means_within_angstrom": 0.35}}, "in_the_top_angstrom_of_a_cell_of_the_bare_face": "1 Ta and 1 N", "area_angstrom2": 68.4, "film_principal_strains": [0.0245, -0.0342], "angle_as_laid_between_film_shortest_in_plane_bond_and_face_shortest_repeat_degrees": 26.5, "k_mesh": [3, 3, 1], "crystals": ["TaN is indexed in P-6m2, with a = 2.930 Å, c = 2.880 Å, as DFT relaxed it. It started from the Crystallography Open Database's entry 1538016, which PET-MAD relaxed first."], "structure_relaxed_by_PET_MAD": {"cell_angstrom": [[-7.844, -2.618, 0.0], [2.585, -7.855, 0.0], [0.0, 0.0, 28.477]], "elements": ["N", "N", "N", "N", "Ta", "Ta", "Ta", "Ta", "N", "N", "N", "N", "Ta", "Ta", "Ta", "Ta", "N", "N", "N", "N", "Ta", "Ta", "Ta", "Ta", "N", "N", "N", "N", "Ta", "Ta", "Ta", "Ta", "N", "N", "N", "N", "Ta", "Ta", "Ta", "Ta", "N", "N", "N", "N", "Ta", "Ta", "Ta", "Ta", "N", "N", "N", "N", "Ta", "Ta", "Ta", "Ta", "Ta", "Ta", "Ta", "Ta", "Ta", "Ta", "Ta", "Ta", "Ta", "Ta", "Ta", "Ta", "Ta", "Ta", "Ta", "Ta", "Ta", "Ta", "Ta", "Ta", "Ta", "Ta", "Ta", "Ta", "Ta", "Ta", "Ta", "Ta", "Ta", "Ta", "Ta", "Ta", "Ta", "Ta", "Ta", "Ta"], "positions_angstrom": [[-1.148, -1.063, 5.5], [-5.092, -8.918, 5.5], [-3.777, -6.3, 5.5], [-2.462, -3.681, 5.5], [-5.296, -7.176, 6.269], [-3.981, -4.558, 6.269], [-2.666, -1.94, 6.269], [1.234, -7.176, 6.269], [-5.852, -3.619, 6.782], [-1.952, -8.855, 6.782], [-0.637, -6.237, 6.782], [0.678, -3.619, 6.782], [0.074, -1.676, 7.394], [-3.871, -9.531, 7.394], [-2.556, -6.913, 7.394], [-1.241, -4.294, 7.394], [-4.557, -5.908, 8.01], [-3.243, -3.289, 8.01], [-1.928, -0.671, 8.01], [-5.872, -8.526, 8.01], [-6.497, -6.573, 8.775], [-5.182, -3.955, 8.775], [-3.867, -1.337, 8.775], [0.033, -6.573, 8.775], [-7.12, -2.982, 9.154], [-3.22, -8.218, 9.154], [-1.906, -5.6, 9.154], [-0.591, -2.982, 9.154], [-3.855, -6.258, 10.028], [-2.543, -3.641, 10.023], [-1.233, -1.02, 10.039], [-5.167, -8.88, 10.017], [-5.79, -5.295, 10.458], [-4.464, -2.662, 10.446], [-0.567, -7.904, 10.503], [0.734, -5.302, 10.445], [0.087, -3.344, 11.226], [-6.428, -3.326, 11.206], [-2.504, -8.546, 11.248], [-1.215, -5.959, 11.283], [-3.2, -4.957, 11.705], [-1.858, -2.347, 11.723], [2.061, -7.586, 11.708], [-4.484, -7.576, 11.691], [-5.2, -5.601, 12.637], [-3.837, -2.975, 12.593], [0.128, -8.235, 12.707], [1.394, -5.636, 12.552], [-7.083, -4.673, 12.715], [-5.716, -2.004, 12.702], [-1.779, -7.272, 12.99], [-0.528, -4.685, 12.766], [-1.001, -2.835, 13.744], [-7.31, -2.867, 13.768], [-3.716, -8.025, 13.706], [-2.495, -5.289, 13.749], [-6.606, -8.322, 15.587], [-4.342, -6.439, 15.893], [-9.67, -7.347, 16.203], [-6.084, -10.977, 16.019], [-3.6, -9.21, 16.146], [-9.126, -10.039, 15.558], [-7.315, -5.605, 16.037], [-2.54, -11.736, 15.735], [-8.246, -12.693, 15.701], [-8.182, -7.843, 18.297], [-5.92, -6.059, 18.271], [-3.651, -4.352, 18.26], [-7.491, -10.482, 18.243], [-5.187, -8.7, 18.271], [-2.729, -6.984, 18.23], [-6.556, -13.069, 18.294], [-4.223, -11.307, 18.284], [-1.87, -9.6, 18.248], [-6.684, -8.273, 20.646], [-4.357, -6.528, 20.646], [-9.874, -7.4, 20.646], [-5.823, -10.891, 20.646], [-3.495, -9.146, 20.646], [-9.012, -10.019, 20.646], [-7.546, -5.655, 20.646], [-2.634, -11.764, 20.646], [-8.15, -12.637, 20.646], [-8.279, -7.837, 22.977], [-5.952, -6.091, 22.977], [-3.624, -4.346, 22.977], [-7.417, -10.455, 22.977], [-5.09, -8.71, 22.977], [-2.762, -6.964, 22.977], [-6.556, -13.073, 22.977], [-4.228, -11.328, 22.977], [-1.901, -9.582, 22.977]]}, "structure_relaxed_by_DFT": {"cell_angstrom": [[-7.844, -2.618, 0.0], [2.585, -7.855, 0.0], [0.0, 0.0, 28.477]], "elements": ["N", "N", "N", "N", "Ta", "Ta", "Ta", "Ta", "N", "N", "N", "N", "Ta", "Ta", "Ta", "Ta", "N", "N", "N", "N", "Ta", "Ta", "Ta", "Ta", "N", "N", "N", "N", "Ta", "Ta", "Ta", "Ta", "N", "N", "N", "N", "Ta", "Ta", "Ta", "Ta", "N", "N", "N", "N", "Ta", "Ta", "Ta", "Ta", "N", "N", "N", "N", "Ta", "Ta", "Ta", "Ta", "Ta", "Ta", "Ta", "Ta", "Ta", "Ta", "Ta", "Ta", "Ta", "Ta", "Ta", "Ta", "Ta", "Ta", "Ta", "Ta", "Ta", "Ta", "Ta", "Ta", "Ta", "Ta", "Ta", "Ta", "Ta", "Ta", "Ta", "Ta", "Ta", "Ta", "Ta", "Ta", "Ta", "Ta", "Ta", "Ta"], "positions_angstrom": [[-1.148, -1.063, 5.5], [-5.092, -8.918, 5.5], [-3.777, -6.3, 5.5], [-2.462, -3.681, 5.5], [-5.296, -7.176, 6.269], [-3.981, -4.558, 6.269], [-2.666, -1.94, 6.269], [1.234, -7.176, 6.269], [-5.852, -3.619, 6.782], [-1.952, -8.855, 6.782], [-0.637, -6.237, 6.782], [0.678, -3.619, 6.782], [0.074, -1.676, 7.394], [-3.871, -9.531, 7.394], [-2.556, -6.913, 7.394], [-1.241, -4.294, 7.394], [-4.557, -5.908, 8.01], [-3.243, -3.289, 8.01], [-1.928, -0.671, 8.01], [-5.872, -8.526, 8.01], [-6.497, -6.573, 8.775], [-5.182, -3.955, 8.775], [-3.867, -1.337, 8.775], [0.033, -6.573, 8.775], [-7.12, -2.982, 9.154], [-3.22, -8.218, 9.154], [-1.906, -5.6, 9.154], [-0.591, -2.982, 9.154], [-3.856, -6.258, 10.02], [-2.542, -3.645, 10.015], [-1.229, -1.02, 10.017], [-5.164, -8.877, 10.011], [-5.786, -5.297, 10.447], [-4.464, -2.67, 10.44], [-0.554, -7.908, 10.468], [0.735, -5.295, 10.443], [0.094, -3.342, 11.214], [-6.423, -3.333, 11.192], [-2.502, -8.554, 11.216], [-1.21, -5.958, 11.246], [-3.206, -4.965, 11.705], [-1.85, -2.339, 11.717], [2.062, -7.588, 11.704], [-4.474, -7.578, 11.695], [-5.17, -5.607, 12.648], [-3.839, -2.996, 12.606], [0.137, -8.229, 12.669], [1.394, -5.635, 12.571], [-7.06, -4.686, 12.728], [-5.712, -2.018, 12.695], [-1.779, -7.282, 12.903], [-0.538, -4.666, 12.753], [-1.017, -2.81, 13.719], [-7.345, -2.857, 13.73], [-3.647, -8.061, 13.684], [-2.399, -5.322, 13.736], [-6.519, -8.331, 15.576], [-4.239, -6.478, 15.893], [-9.618, -7.331, 16.193], [-6.146, -11.025, 15.973], [-3.603, -9.297, 16.093], [-9.142, -10.052, 15.685], [-7.285, -5.59, 16.022], [-2.522, -11.774, 15.748], [-8.266, -12.741, 15.702], [-8.183, -7.879, 18.28], [-5.889, -6.094, 18.271], [-3.625, -4.382, 18.284], [-7.501, -10.494, 18.24], [-5.171, -8.718, 18.22], [-2.717, -7.021, 18.227], [-6.56, -13.092, 18.284], [-4.233, -11.34, 18.266], [-1.889, -9.636, 18.241], [-6.688, -8.303, 20.584], [-4.361, -6.557, 20.584], [-9.877, -7.43, 20.584], [-5.826, -10.921, 20.584], [-3.499, -9.176, 20.584], [-9.016, -10.048, 20.584], [-7.55, -5.684, 20.584], [-2.637, -11.794, 20.584], [-8.154, -12.667, 20.584], [-8.283, -7.866, 22.915], [-5.955, -6.121, 22.915], [-3.628, -4.375, 22.915], [-7.421, -10.485, 22.915], [-5.094, -8.739, 22.915], [-2.766, -6.994, 22.915], [-6.559, -13.103, 22.915], [-4.232, -11.357, 22.915], [-1.904, -9.612, 22.915]]}, "notes_on_the_results": {"warnings": ["By PET-MAD's energies of known phases, these two would react, by 0.15 eV an atom. This is their contact before any new phase has grown."]}, "run_times": ["search of a film's placings with PET-MAD (92 atoms): 93 s on 16 vCPUs (AMD EPYC).", "r²SCAN+rVV10 relaxation of a slab, 5 runs (36 to 92 atoms): 25 to 703 s each on 16 vCPUs (AMD EPYC)."]}